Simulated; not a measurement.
{"series": "Core levels after adsorption of trimethylsilyl compounds, Me3SiX, on bare Co(0001)", "what_changes": "the group X", "about": "These values are gathered from the members' own records, and the series may have further members that aren't given here. A pair of members is compared in the methods that have both. The methods disagree on it if two put it in opposite orders, each by more than any stated margin, and it's otherwise too close to tell if one is within that margin. Signs are counted likewise. A percentage is null where the mean size is within the margin. Agreement between methods doesn't show that they're right.", "quantities": [{"quantity": "Si 2p3/2 binding energy from the Fermi level, in eV", "methods_and_checks": ["Plane-wave PAW DFT in VASP 6.6.1, as the difference of total energies with and without a core hole, corrected on a surface for the hole's periodic images. Each functional takes the same structure, which r²SCAN+rVV10 in our DFT code relaxed, mostly from a learned potential's proposal. Each element's binding energies are tied to one measured line, so the functionals' agreement on their size shows little, and it's their changes between members that test them. The runs have a frozen core, and on our test molecules r²SCAN's 2p shifts of Al, Si, P and S were on average 6 to 7% larger than all-electron PySCF's, by up to 0.6 eV, and some metals' were off by as large a share or more. A small shift whose initial- and final-state parts nearly cancel can be off by a larger one. A member with unlike atoms of an element gives the sort that its note names. Unless the quantity names an element, that atom can be of another element from one member to the next, as the one that binds comes first. Outside metals each face has its own zero, its vacuum level, so a change of binding energy between faces includes that of their potentials, and spectra wouldn't show it as it stands. Members can differ in their site and coverage, and their own records have the known errors."], "members": [{"member": "SiMe3Cl", "note": "2p3/2 of Si in SiMe3Cl, bonded to 3 C and Cl; its own record has a doubt; its sort is unchecked against measurements. With a hole in every cell the work function is under 2 eV, so the species probably draws too many electrons.", "r²SCAN": 101.25, "RPBE": 101.33, "PBEsol": 101.22}, {"member": "SiMe3(NMe2)", "note": "2p3/2 of Si in SiMe3(NMe2), bonded to N and 3 C; its own record has a doubt; its sort is unchecked against measurements. With a hole in every cell the work function is under 2 eV, so the species probably draws too many electrons.", "r²SCAN": 101.04, "RPBE": 101.06, "PBEsol": 100.94}], "agreement": {"margin": 0.1, "all methods": {"on_each_member's_sign": {"agree": 2, "disagree": 0}, "on_each_pair's_order": {"agree": 1, "disagree": 0}}, "RPBE against r²SCAN": {"on_each_member's_sign": {"agree": 2, "disagree": 0}, "on_each_pair's_order": {"agree": 1, "disagree": 0}, "mean_difference": 0.05, "mean_absolute_difference_as_percent_of_the_mean_size": 0.0, "mean_absolute_difference_in_changes_between_members_as_percent_of_their_mean_size": 28.6}, "PBEsol against r²SCAN": {"on_each_member's_sign": {"agree": 2, "disagree": 0}, "on_each_pair's_order": {"agree": 1, "disagree": 0}, "mean_difference": -0.065, "mean_absolute_difference_as_percent_of_the_mean_size": 0.1, "mean_absolute_difference_in_changes_between_members_as_percent_of_their_mean_size": 33.3}}}, {"quantity": "shift of the named atom's line from the free molecule's, in eV", "methods_and_checks": ["Plane-wave PAW DFT in VASP 6.6.1, as the difference of total energies with and without a core hole, corrected on a surface for the hole's periodic images. Each functional takes the same structure, which r²SCAN+rVV10 in our DFT code relaxed, mostly from a learned potential's proposal. Each element's binding energies are tied to one measured line, so the functionals' agreement on their size shows little, and it's their changes between members that test them. The runs have a frozen core, and on our test molecules r²SCAN's 2p shifts of Al, Si, P and S were on average 6 to 7% larger than all-electron PySCF's, by up to 0.6 eV, and some metals' were off by as large a share or more. A small shift whose initial- and final-state parts nearly cancel can be off by a larger one. A member with unlike atoms of an element gives the sort that its note names. Unless the quantity names an element, that atom can be of another element from one member to the next, as the one that binds comes first. Outside metals each face has its own zero, its vacuum level, so a change of binding energy between faces includes that of their potentials, and spectra wouldn't show it as it stands. Members can differ in their site and coverage, and their own records have the known errors."], "members": [{"member": "SiMe3Cl", "note": "2p3/2 of Si in SiMe3Cl, bonded to 3 C and Cl; counted from free SiMe3Cl's Si bonded to 3 C and Cl; its own record has a doubt; its sort is unchecked against measurements. With a hole in every cell the work function is under 2 eV, so the species probably draws too many electrons.", "r²SCAN": -0.65, "RPBE": -0.7, "PBEsol": -0.57}, {"member": "SiMe3(NMe2)", "note": "2p3/2 of Si in SiMe3(NMe2), bonded to N and 3 C; counted from free SiMe3(NMe2)'s Si bonded to N and 3 C; its own record has a doubt; its sort is unchecked against measurements. With a hole in every cell the work function is under 2 eV, so the species probably draws too many electrons.", "r²SCAN": 0.2, "RPBE": 0.05, "PBEsol": 0.19}], "agreement": {"margin": 0.1, "all methods": {"on_each_member's_sign": {"agree": 1, "disagree": 0, "too_close_to_tell": 1}, "on_each_pair's_order": {"agree": 1, "disagree": 0}}, "RPBE against r²SCAN": {"on_each_member's_sign": {"agree": 1, "disagree": 0, "too_close_to_tell": 1}, "on_each_pair's_order": {"agree": 1, "disagree": 0}, "mean_difference": -0.1, "mean_absolute_difference_as_percent_of_the_mean_size": 23.5, "mean_absolute_difference_in_changes_between_members_as_percent_of_their_mean_size": 11.8}, "PBEsol against r²SCAN": {"on_each_member's_sign": {"agree": 2, "disagree": 0}, "on_each_pair's_order": {"agree": 1, "disagree": 0}, "mean_difference": 0.035, "mean_absolute_difference_as_percent_of_the_mean_size": 10.6, "mean_absolute_difference_in_changes_between_members_as_percent_of_their_mean_size": 10.6}}}, {"quantity": "C 1s binding energy from the Fermi level, in eV", "methods_and_checks": ["Plane-wave PAW DFT in VASP 6.6.1, as the difference of total energies with and without a core hole, corrected on a surface for the hole's periodic images. Each functional takes the same structure, which r²SCAN+rVV10 in our DFT code relaxed, mostly from a learned potential's proposal. Each element's binding energies are tied to one measured line, so the functionals' agreement on their size shows little, and it's their changes between members that test them. The runs have a frozen core, and on our test molecules r²SCAN's 2p shifts of Al, Si, P and S were on average 6 to 7% larger than all-electron PySCF's, by up to 0.6 eV, and some metals' were off by as large a share or more. A small shift whose initial- and final-state parts nearly cancel can be off by a larger one. A member with unlike atoms of an element gives the sort that its note names. Unless the quantity names an element, that atom can be of another element from one member to the next, as the one that binds comes first. Outside metals each face has its own zero, its vacuum level, so a change of binding energy between faces includes that of their potentials, and spectra wouldn't show it as it stands. Members can differ in their site and coverage, and their own records have the known errors."], "members": [{"member": "SiMe3Cl", "note": "1s of C in SiMe3Cl, bonded to 3 H and Si; its own record has a doubt; its sort is unchecked against measurements. With a hole in every cell the work function is under 2 eV, so the species probably draws too many electrons.", "r²SCAN": 284.28, "RPBE": 284.43, "PBEsol": 284.3}, {"member": "SiMe3(NMe2)", "note": "1s of C in SiMe3(NMe2), bonded to 3 H and N; its sort is unchecked against measurements", "r²SCAN": 285.53, "RPBE": 285.51, "PBEsol": 285.41}], "agreement": {"margin": 0.1, "all methods": {"on_each_member's_sign": {"agree": 2, "disagree": 0}, "on_each_pair's_order": {"agree": 1, "disagree": 0}}, "RPBE against r²SCAN": {"on_each_member's_sign": {"agree": 2, "disagree": 0}, "on_each_pair's_order": {"agree": 1, "disagree": 0}, "mean_difference": 0.065, "mean_absolute_difference_as_percent_of_the_mean_size": 0.0, "mean_absolute_difference_in_changes_between_members_as_percent_of_their_mean_size": 13.6}, "PBEsol against r²SCAN": {"on_each_member's_sign": {"agree": 2, "disagree": 0}, "on_each_pair's_order": {"agree": 1, "disagree": 0}, "mean_difference": -0.05, "mean_absolute_difference_as_percent_of_the_mean_size": 0.0, "mean_absolute_difference_in_changes_between_members_as_percent_of_their_mean_size": 11.2}}}, {"quantity": "shift from the substrate's own line, of a surface atom that the species has changed, in eV", "methods_and_checks": ["Plane-wave PAW DFT in VASP 6.6.1, as the difference of total energies with and without a core hole, corrected on a surface for the hole's periodic images. Each functional takes the same structure, which r²SCAN+rVV10 in our DFT code relaxed, mostly from a learned potential's proposal. Each element's binding energies are tied to one measured line, so the functionals' agreement on their size shows little, and it's their changes between members that test them. The runs have a frozen core, and on our test molecules r²SCAN's 2p shifts of Al, Si, P and S were on average 6 to 7% larger than all-electron PySCF's, by up to 0.6 eV, and some metals' were off by as large a share or more. A small shift whose initial- and final-state parts nearly cancel can be off by a larger one. A member with unlike atoms of an element gives the sort that its note names. Unless the quantity names an element, that atom can be of another element from one member to the next, as the one that binds comes first. Outside metals each face has its own zero, its vacuum level, so a change of binding energy between faces includes that of their potentials, and spectra wouldn't show it as it stands. Members can differ in their site and coverage, and their own records have the known errors."], "members": [{"member": "SiMe3Cl", "note": "2p3/2 of surface Co bonded to 9 Co, and to Cl of the species; its own record has a doubt; its sort is unchecked against measurements", "r²SCAN": -0.18, "RPBE": -0.19, "PBEsol": -0.19}, {"member": "SiMe3(NMe2)", "note": "2p3/2 of surface Co bonded to 9 Co, and to N of the species; its own record has a doubt; its sort is unchecked against measurements", "r²SCAN": -0.15, "RPBE": -0.22, "PBEsol": -0.21}], "agreement": {"margin": 0.1, "all methods": {"on_each_member's_sign": {"agree": 2, "disagree": 0}, "on_each_pair's_order": {"agree": 0, "disagree": 0, "too_close_to_tell": 1}}, "RPBE against r²SCAN": {"on_each_member's_sign": {"agree": 2, "disagree": 0}, "on_each_pair's_order": {"agree": 0, "disagree": 0, "too_close_to_tell": 1}, "mean_difference": -0.04, "mean_absolute_difference_as_percent_of_the_mean_size": 24.2, "mean_absolute_difference_in_changes_between_members_as_percent_of_their_mean_size": null}, "PBEsol against r²SCAN": {"on_each_member's_sign": {"agree": 2, "disagree": 0}, "on_each_pair's_order": {"agree": 0, "disagree": 0, "too_close_to_tell": 1}, "mean_difference": -0.035, "mean_absolute_difference_as_percent_of_the_mean_size": 21.2, "mean_absolute_difference_in_changes_between_members_as_percent_of_their_mean_size": null}}}]}